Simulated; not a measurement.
{"formula": "BaPtIn4", "space_group": "Pmma", "property": "plasma frequency and Fermi velocity", "method": {"name": "r²SCAN", "program": "The DFT code and BoltzTraP2 26.3.1", "known_error": "In our tests on 28 metals, its plasma frequencies missed the measured ones by 13% in the median and were mostly too high, most of all in the magnets Fe and FeSn, at 1.7 and 2.6 times the measured."}, "notes": ["BoltzTraP2 interpolated the bands from 312 irreducible k-points. The sums over the Fermi surface are at 300 K, without spin–orbit coupling. The plasma frequency is Drude's, unscreened. All electrons are taken to have one mean free path λ, which isn't calculated. Correlations that make electrons heavier are left out."], "caution": "The crystal's structure or ground state is in some doubt; see the notes after the results.", "values": {"plasma_frequency_eV": 3.64, "rms_fermi_velocity_1e5_m_per_s": 6.95, "resistivity_times_mean_free_path_1e-16_ohm_m2": 27.2, "lowest_plasma_frequency_eV": 3.36, "highest_plasma_frequency_eV": 3.86, "resistivity_times_mean_free_path_along_best_axis_1e-16_ohm_m2": 25.4, "resistivity_times_mean_free_path_along_worst_axis_1e-16_ohm_m2": 31.2}, "structure": {"cell": {"a": 8.588, "b": 4.463, "c": 8.273}, "sites": [["Ba", "2e", 0.25, 0, 0.4016], ["Pt", "2e", 0.25, 0, 0.8145], ["In", "2a", 0, 0, 0], ["In", "2f", 0.25, 0.5, 0.0621], ["In", "4j", 0.0655, 0.5, 0.712]], "relaxed_in": "r²SCAN", "starting_structure": "a calculated one from the Alexandria database"}, "ground_state": {"method": "r²SCAN", "program": "dft", "energy_above_hull_meV_per_atom": 53, "magnetic_order": "none"}, "notes_on_the_results": {"notes": ["The plasma frequency is 3.86 eV along b, 3.69 along c and 3.36 along a, with a root mean square of 3.64. On their own k-mesh, these sums have 0.28 states per eV and atom at the Fermi level.", "The resistivity times λ is 25.4 × 10⁻¹⁶ Ω m² along b, 25.7 along c and 31.2 along a, with a harmonic mean of 27.2.", "The remaining notes are on the crystal's structure and ground state.", "Another structure of this formula, one built by analogy with a form of SrPtIn₄, in space group Cmcm, lies 35 meV per atom below the crystal."]}, "run_times": {"this_property": ["r²SCAN single point with band energies, 5 runs (12 atoms, 160 k-points): from 13 s (bands at 126 k-points) to 50 s (bands at 320 k-points) on 16 vCPUs, summing to 2.0 min.", "BoltzTraP2, band interpolation and Boltzmann transport, 3 runs (12 atoms, 8 bands): from 5 s (52 irreducible k-points) to 6 s (312 irreducible k-points) on 4 vCPUs, summing to 16 s.", "Together these used 33 vCPU-minutes."]}}